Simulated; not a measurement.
{"formula": "Tl4NpSe4", "space_group": "C2/m", "property": "relaxed structure and formation energy", "method": {"name": "r²SCAN+rVV10", "program": "dft", "known_error": "On compounds of Pa to Cm in our tests, with or without rVV10, it missed over 50 measured formation enthalpies by 0.07 to 0.08 eV per atom and 147 volumes by 2.2% on average."}, "notes": ["A learned potential took the relaxation's first steps, and DFT finished it. No distortion of lower symmetry was looked for, except any that an order of spins or orbitals brings, so the crystal may be unstable against one.", "The values with spin–orbit coupling rest on a further run, with no atom moved and the spins started along c. All the others leave it out. With Pa to Cm we haven't tested the coupling's effect on the formation energy against measurement, and it can differ much between functionals and between programs.", "The hull is built from a list of measured and predicted phases of these elements, in the same method. Most of those were relaxed by a learned potential and then loosely by DFT, which in a few left the potential's cell as it was.", "In our tests the cohesive energies of Th to Cm missed by up to 1 eV per atom.", "Without spin–orbit coupling, which lowers free atoms of Tl, Pb, Bi and Po, the cohesive energy is too high.", "A label such as Tl1 counts that element's sites, in the structure's order.", "The formation energy is relative to hcp Tl, α-Np and trigonal Se.", "Our list of phases has no other structure of this formula, so none was compared.", "A partly filled 5f shell has several states in r²SCAN, and a calculation can end in one that is up to 0.1 eV per atom above the lowest, with another gap and another ranking of the magnetic orders.", "The moments on neptunium are the spins alone, without the orbital moment, which opposes the spin and is usually as large or larger. The real moments on neptunium, and their order, may be quite different, or they may vanish.", "Neptunium has no stable isotope, so this crystal is radioactive.", "r²SCAN+rVV10 can choose the wrong magnetic order, or give one to a crystal that really has none."], "caution": "Some of these results are doubtful; see the notes after them.", "values": {"formation_energy_eV_per_atom": -0.881, "energy_above_hull_meV_per_atom": 0, "cohesive_energy_eV_per_atom": 3.67, "band_gap_eV": 0.6, "gap_is_direct": false, "least_direct_gap_eV": 0.99, "density_g_per_cm3": 8.38, "volume_Å3_per_atom": 30.17, "magnetic_order": "ferromagnetic", "kind_of_order_is_decided_in_this_method": false, "net_moment_μB_per_formula_unit": 3.0, "formation_energy_with_spin_orbit_eV_per_atom": -0.824, "band_gap_with_spin_orbit_eV": 0.55, "dimensions_of_bonding": 3, "is_polar": false, "nearest_neighbours_Å": {"Np–Se": 2.79, "Tl–Se": 2.99}, "neighbours": {"Tl1": "5 Se (1 at 3.00, 2 at 3.15 and 2 at 3.43 Å)", "Tl2": "4 Se (2 at 2.99, 1 at 3.19 and 1 at 3.33 Å) and 5 Tl (1 at 3.78, 2 at 3.86 and 2 at 3.90 Å)", "Np": "6 Se (2 at 2.79 and 4 at 2.86 Å) [NpSe₆ octahedron, angles 84 to 96°]", "Se1": "1 Np at 2.79 Å and 5 Tl (2 at 2.99, 2 at 3.15 and 1 at 3.33 Å)", "Se2": "2 Np at 2.86 Å and 4 Tl (1 at 3.00, 1 at 3.19 and 2 at 3.43 Å)"}, "lowest_mixture_of_other_formulas": [{"formula": "Tl2NpSe3", "space_group": "Fddd", "share_of_atoms": 0.667, "formation_energy_eV_per_atom": -1.066, "structure_is_from": "Alexandria"}, {"formula": "Tl2Se", "space_group": "P3", "share_of_atoms": 0.333, "formation_energy_eV_per_atom": -0.424, "structure_is_by_analogy": true}], "energy_above_that_mixture_meV_per_atom": -29}, "structure": {"cell": {"a": 14.126, "b": 4.237, "c": 10.598, "beta": 121.11}, "sites": [["Tl", "4i", 0.1875, 0, 0.7579], ["Tl", "4i", 0.4213, 0, 0.5999], ["Np", "2a", 0, 0, 0], ["Se", "4i", 0.1715, 0, 0.2947], ["Se", "4i", 0.3921, 0, 0.0591]], "relaxed_in": "r²SCAN+rVV10", "before_relaxation": {"source": "a calculated one from the Alexandria database", "space_group": "C2/m", "cell": {"a": 14.684, "b": 4.295, "c": 10.767, "beta": 120.67}, "sites": [["Tl", "4i", 0.1973, 0, 0.7746], ["Tl", "4i", 0.4156, 0, 0.6028], ["Np", "2a", 0, 0, 0], ["Se", "4i", 0.17, 0, 0.2864], ["Se", "4i", 0.4018, 0, 0.0666]]}}, "notes_on_the_results": {"notes": ["Through its 5 Se, Tl1 shares edges with 5 Tl and 3 Np, and corners with 7 Tl (Tl–Se–Tl 71 to 170°) and 2 Np. Through its 4 Se, Tl2 shares edges with 3 Tl and 2 Np, and corners with 9 Tl (Tl–Se–Tl 71 to 170°) and 1 Np. Through its 6 Se, Np shares edges with 10 Tl and 2 Np, and corners with 6 Tl.", "The strongest bonds, judged by their lengths, form a three-dimensional network, which would be layers without the Tl–Se bonds of 3.43 Å or more.", "The magnetic order is undecided, since the lowest states are too close to rank with confidence.", "The gap depends on the order: in r²SCAN+rVV10 and on the same k-points, another state, with opposed spins and no net moment, has a gap that is 0.08 eV wider.", "The band gap is indirect, from Γ to a point near k = (0.75, 0.35, −0.04). Both edges of the gap belong to the majority spin. The least direct gap within one spin lies at the zone-boundary point k = (0.5, 0.5, −0.5). r²SCAN puts the filled 5f levels of neptunium too high and the empty ones too low, so the real gap may be much wider than r²SCAN's. Here k is in the reciprocal axes of the conventional cell.", "Spin–orbit coupling changes the gap by at most a third, and on average narrows the direct gaps by under a third of the least one, so the bands are taken not to be inverted by it."]}, "run_times": {"relaxation_and_ground_state": ["The learned potential PET-OMat, first guess at the structure, which DFT may not use (9 atoms): 11 s on 4 vCPUs (AMD EPYC).", "r²SCAN+rVV10 single point, 3 runs (9 atoms, spin-polarised): from 2.1 min (48 k-points, light settings) to 6.8 min (36 k-points) on 4 vCPUs (Intel Xeon), summing to 12 min.", "r²SCAN+rVV10 single point, 5 runs (spin-polarised): from 30 s (18 atoms, 24 k-points, light settings) to 76 s (9 atoms, 160 k-points) on 16 vCPUs, summing to 4.4 min.", "r²SCAN+rVV10 relaxation, 4 runs (spin-polarised): from 53 s (9 atoms, 160 k-points, 2 steps) to 8.1 min (9 atoms, 81 k-points, 14 steps) on 16 vCPUs, summing to 18 min.", "r²SCAN+rVV10 single point with band energies, 3 runs (9 atoms, spin-polarised): from 31 s (48 k-points, bands at 16 k-points) to 1.9 min (160 k-points, bands at 141 k-points) on 16 vCPUs, summing to 4.0 min.", "r²SCAN+rVV10+SOC single point with band energies, 2 runs (9 atoms, 48 k-points): 2.7 min (bands at 16 k-points) and 11 min (with a search for the band edges over many further k-points) on 16 vCPUs (Intel Xeon).", "Together these used 11 vCPU-hours."]}}